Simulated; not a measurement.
{"title": "First ligand exchange, on α-cristobalite SiO₂(101) with 4.9 single silanols per nm²: AsCl₃ binds at O–H and loses Cl as HCl", "sort": "first ligand exchange", "process": "Steps of this sort occur in a precursor's half-cycle of atomic layer deposition. These molecules and this surface are one of many combinations that were calculated for comparison, and need not be a working process.", "equation": "O–H* + AsCl₃ → O–AsCl₂* + HCl", "notation": "A star marks what is bound to the surface.", "surface": "α-cristobalite SiO₂(101) with 4.9 single silanols per nm²", "molecules": ["AsCl₃, arsenic trichloride", "HCl, hydrogen chloride"], "series": [{"series": "on several surfaces: AsCl₃ binds at X–H and loses Cl as HCl", "what_changes": "the surface", "here": "α-cristobalite SiO₂(101) with 4.9 single silanols per nm²"}, {"series": "on α-cristobalite SiO₂(101) with 4.9 single silanols per nm²: MCl₃ binds at O–H and loses Cl as HCl", "what_changes": "the central atom M", "here": "As"}, {"series": "on α-cristobalite SiO₂(101) with 4.9 single silanols per nm²: AsL₃ binds at O–H and loses L as HL", "what_changes": "the ligand L", "here": "Cl"}], "method": {"slab": "The slab was cut from the bulk crystal, with two sheets of tetrahedra. Its lowest layers are held at the bulk's places, and their cut bonds are capped with H. Its top was annealed with the learned potential PET-MAD-S 1.6, and r²SCAN+rVV10 then chose among several forms. The cell has r²SCAN+rVV10's own lattice constants. For this record DFT relaxed all but the 40 held atoms of the slab's 112 (Si₃₂H₁₆O₆₄), in a periodic cell of 12.86 by 12.86 Å at 99° (1.63 nm²) that is 25 Å high. Any DFT that went into making the slab beforehand, as for its lattice constants, was done in our DFT code, another plane-wave PAW code.", "dft": "Plane-wave PAW DFT in VASP 6.6.1, with a cutoff of 500 eV, the Γ point alone, Gaussian smearing of 0.01 eV and a dipole correction. Each gas is one molecule in a box, at the same cutoff. The PAW datasets are VASP's As_d, Cl_h, H_GW, O_GW_new and Si, whose projectors are applied in real space on slabs. Structures were converged on r²SCAN+rVV10's own forces, to 0.03 eV/Å unless a doubt says otherwise, by our optimiser, in which a learned potential only chooses the next point. Each energy is then a single point from a fresh start, with its total moment held at a whole number. Where a closed shell on a slab had orbitals that polarise easily, or a narrow gap, a start with opposed moments was tried too, and a triplet if that won, if the gap was narrow or, in r²SCAN+rVV10, if one atom had filled and empty levels close together. A molecule with a small gap was tried at other total moments. Other methods began from r²SCAN+rVV10's moments, and on a slab kept an open shell's total. The lowest state is given, and that search can miss a lower one. The values in HSE06-D3(BJ), rev-vdW-DF2 and RPBE are such single points on r²SCAN+rVV10's structures, and not those methods' own minima or saddles. RPBE has no dispersion term, so can put a state that dispersion binds, as it does a large adsorbed molecule, far too high. Short launches in RPBE start each run, seed its spins, and print the charges of r²SCAN+rVV10's orbitals, which they then hold still. Their energies and forces, of which VASP can warn, aren't used.", "search": "Paths were searched with the potential PET-MAD (PET-MAD-S 1.6, learned from r²SCAN without spin), with D3(BJ) added. From 8 choices of reacting atoms it relaxed 224 poses with the bonds half made, tried to climb from 32 of them to saddles, and drove the bonds from 20 other starts, and found 36 paths, repeats included. The choices were of these sorts: at an OH bonded to one Si, with that group's own hydrogen; at an OH bonded to one Si, whose proton is passed on by an OH bonded to one Si. A second learned potential made 192 further searches for saddles and relaxed 200 poses of the adsorbed gas. The path that is given began as the second potential's proposal. 10 of the lowest paths were then tried in DFT. The record gives one that runs downhill from the gas if there is one, and otherwise the lowest, preferring those without side reactions. Each saddle has a negative curvature in DFT, and was followed down on both sides. A lower path, or another reaction altogether, may exist. Any barrier between the gas and the path's start wasn't searched for in DFT.", "clusters": "A value “on a cluster” is the slab's in HSE06-D3(BJ), plus the named method's less HSE06-D3(BJ)'s on H4AsCl3OSi, which is cut from each structure around the reacting atoms, with H on its 3 cut bonds. A gas is its own cluster. Those runs are PySCF's, all-electron and scalar-relativistic (X2C), with density fitting and no counterpoise correction. The functionals are in x2c-TZVPPall with added diffuse functions, and the VV10 and rVV10 terms are evaluated on densities that were converged without them. CCSD(T) is on restricted Hartree–Fock orbitals in x2c-TZVPPall, with a frozen core, and without the empty natural orbitals that MP2 and HSE06 hardly fill. MP2 adds those orbitals and the step to x2c-QZVPPall with diffuse functions, without extrapolating. Whatever the cluster leaves out, such as most of a molecule's binding by dispersion, stays the hybrid's. As a test of the cut, the change from r²SCAN+rVV10 to HSE06-D3(BJ) in the barrier differs by 0.02 eV between cluster and slab, or 2% of that value. In six other cases, ωB97M-V's values on a cluster lay a mean 0.07 eV (6%) from its values on the whole slab in our DFT code, mostly binding more, and 0.19 eV (25%) for one adsorption.", "zero_point_terms": "They are harmonic, from the vibrations of 7 atoms at and around the reacting bonds, with all the others held. Each is for r²SCAN+rVV10's own states, and needn't suit a method whose value is between others. DFT's are from central differences of 0.03 Å, which soften the turning of an X–H, so that a free H₂'s or HF's reads up to about 200i cm⁻¹. "}, "known_errors": ["This sort of step missed our check against measurements. Against 4 measured apparent activation energies, of silanes with silica's OH and of water with Al–CH₃, with zero-point terms added, r²SCAN+rVV10 was off by 0.27 eV on average (31% of their mean size), and too low in 2. On the same structures the error was 0.26 eV (30%) in HSE06-D3(BJ), 0.28 eV (33%) in rev-vdW-DF2, 0.48 eV (56%) in RPBE. Of 5 differences over 0.3 eV between those cases, r²SCAN+rVV10 had the right sign in 3, and was off by 0.45 eV (55%) on average. One reference was measured in supercritical CO₂, and one is our slope through two measured rates. No barrier of a metal precursor, or on a nitride, was checked. As a rough test of energies, one molecule's ligand exchanges in r²SCAN+rVV10 released this share of a whole cycle's measured heat, which includes the film's condensation: 72% for Al₂O₃. These checks, and any counts of repeated searches, are from calculations in our DFT code, another code. On our DFT code's structures for 81 cases, VASP's barriers and energies differed from that code's by a mean 0.016 eV in r²SCAN+rVV10 (1.4% of their mean size), by 0.009 eV or less in HSE06-D3(BJ) and RPBE (under 1%), and by 0.031 eV in rev-vdW-DF2 (3%). In the 38 quickest of 64 cases that were repeated whole, r²SCAN+rVV10's values differed by a median 0.013 eV (1%). But three of those searches ended with another path or site, and had values up to fourfold, or 1.5 eV, apart.", "In 97 random steps of this kind, searched with one potential, a second search with twice the tries found a path more than 0.1 eV lower, or one with no barrier, in 16, where barriers averaged 0.9 eV. Three slower ones hadn't ended, and neither search can find a mechanism that wasn't among its routes.", "In our DFT code, a finer k-mesh moved barriers and reaction energies by under 0.01 eV on average (under 1%), and by 0.17 eV at most.", "Energies are electronic ones, extrapolated to no smearing, with no zero-point, thermal or entropy terms and no spin–orbit coupling. They hold for this slab and coverage, and the slab's size wasn't varied for this case."], "reacting_bonds": {"site_and_mechanism": "at an OH bonded to one Si, with that group's own hydrogen", "bonds_to_form": ["H109–Cl115", "As113–O105"], "bonds_to_break": ["O105–H109", "As113–Cl115"]}, "outcome": "One saddle was found on the path.", "values": [{"quantity": "barrier", "definition": "The energy of the saddle less that of the adsorbed complex. The path itself starts 0.15 eV above the latter, and no barrier between those two was calculated.", "eV": {"r²SCAN+rVV10": 0.87, "CCSD(T) on a cluster": 1.09, "HSE06-D3(BJ)": 0.96, "rev-vdW-DF2": 0.83, "RPBE": 0.99, "ωB97M-V on a cluster": 0.99}, "agreement": "The slab's 3 methods with dispersion span 0.13 eV, or 15% of r²SCAN+rVV10's value.", "zero_point_term_to_add_eV": {"r²SCAN+rVV10": 0.01}}, {"quantity": "saddle's energy from the gas", "definition": "The energy of the saddle less that of the reactants apart. It's negative where the saddle lies below the gas's level.", "eV": {"r²SCAN+rVV10": 0.3, "CCSD(T) on a cluster": 0.47, "HSE06-D3(BJ)": 0.31, "rev-vdW-DF2": 0.31, "RPBE": 1.13, "ωB97M-V on a cluster": 0.36}, "agreement": "The slab's 3 methods with dispersion agree on the sign, and span 0.01 eV, or 3% of r²SCAN+rVV10's value. RPBE, without dispersion, has the same sign as r²SCAN+rVV10.", "zero_point_term_to_add_eV": {"r²SCAN+rVV10": 0.02}}, {"quantity": "reverse barrier", "definition": "The energy of the saddle less that of the path's end.", "eV": {"r²SCAN+rVV10": 0.46, "CCSD(T) on a cluster": 0.79, "HSE06-D3(BJ)": 0.57, "rev-vdW-DF2": 0.41, "RPBE": 0.49, "ωB97M-V on a cluster": 0.65}, "agreement": "The slab's 3 methods with dispersion span 0.16 eV, or 35% of r²SCAN+rVV10's value.", "zero_point_term_to_add_eV": {"r²SCAN+rVV10": 0.08}}, {"quantity": "largest rise", "definition": "Each method's own largest rise from one state to a later one, between the reactants and the products, among the states that it calculated. In r²SCAN+rVV10 it's from the adsorbed complex to the saddle.", "eV": {"r²SCAN+rVV10": 0.87, "CCSD(T) on a cluster": 1.09, "HSE06-D3(BJ)": 0.96, "rev-vdW-DF2": 0.83, "RPBE": 1.13, "ωB97M-V on a cluster": 0.99}, "agreement": "The slab's 3 methods with dispersion span 0.13 eV, or 15% of r²SCAN+rVV10's value.", "zero_point_term_to_add_eV": {"r²SCAN+rVV10": 0.01}}, {"quantity": "adsorption energy", "definition": "The energy of the adsorbed complex less that of the reactants apart. It's negative where the gas binds, before it reacts. Places near the reacting sites were searched, and DFT also began from the lowest pose of a separate search over the whole face.", "eV": {"r²SCAN+rVV10": -0.57, "CCSD(T) on a cluster": -0.61, "HSE06-D3(BJ)": -0.64, "rev-vdW-DF2": -0.52, "RPBE": 0.14, "ωB97M-V on a cluster": -0.63}, "agreement": "The slab's 3 methods with dispersion agree on the sign, and span 0.12 eV, or 21% of r²SCAN+rVV10's value. RPBE, without dispersion, has the opposite sign to r²SCAN+rVV10.", "zero_point_term_to_add_eV": {"r²SCAN+rVV10": 0.01}}, {"quantity": "reaction energy", "definition": "The energy of the products apart less that of the reactants apart. It's negative where the step releases energy. The surface after was relaxed from this path's end, and may not be in its lowest form.", "eV": {"r²SCAN+rVV10": 0.16, "CCSD(T) on a cluster": -0.05, "HSE06-D3(BJ)": 0.05, "rev-vdW-DF2": 0.2, "RPBE": 0.45, "ωB97M-V on a cluster": -0.03}, "agreement": "The slab's 3 methods with dispersion agree on the sign, and span 0.15 eV, or 94% of r²SCAN+rVV10's value. RPBE, without dispersion, has the same sign as r²SCAN+rVV10. CCSD(T) on a cluster has the opposite sign to r²SCAN+rVV10.", "zero_point_term_to_add_eV": {"r²SCAN+rVV10": -0.11}}, {"quantity": "reaction energy to the lowest product found", "definition": "The same equation's energy, to the lowest product of a separate search over sites and conformers, which a learned potential proposed and DFT relaxed. No path to that product was calculated. This case's series take this value. Its route or site, before it relaxed: at an OH bonded to one Si, with that group's own hydrogen. In it O98 is bonded to Si74 and As113; As113 is bonded to O98, Cl116 and Cl115.", "eV": {"r²SCAN+rVV10": 0.01, "HSE06-D3(BJ)": -0.09, "rev-vdW-DF2": 0.04, "RPBE": 0.39}, "agreement": "The slab's 3 methods with dispersion disagree on the sign, and span 0.13 eV."}, {"quantity": "reaction energy before anything leaves", "definition": "The energy of the path's end less that of the reactants apart.", "eV": {"r²SCAN+rVV10": -0.16, "CCSD(T) on a cluster": -0.32, "HSE06-D3(BJ)": -0.26, "rev-vdW-DF2": -0.1, "RPBE": 0.63, "ωB97M-V on a cluster": -0.29}, "agreement": "The slab's 3 methods with dispersion agree on the sign, and span 0.16 eV, or 100% of r²SCAN+rVV10's value. RPBE, without dispersion, has the opposite sign to r²SCAN+rVV10.", "zero_point_term_to_add_eV": {"r²SCAN+rVV10": -0.06}}, {"quantity": "desorption energy of what leaves", "definition": "The energy of the products apart less that of the path's end. It includes the surface's relaxation afterwards, and no barrier to it was searched for.", "eV": {"r²SCAN+rVV10": 0.32, "CCSD(T) on a cluster": 0.26, "HSE06-D3(BJ)": 0.31, "rev-vdW-DF2": 0.3, "RPBE": -0.18, "ωB97M-V on a cluster": 0.26}, "agreement": "The slab's 3 methods with dispersion agree on the sign, and span 0.02 eV, or 6% of r²SCAN+rVV10's value. RPBE, without dispersion, has the opposite sign to r²SCAN+rVV10.", "zero_point_term_to_add_eV": {"r²SCAN+rVV10": -0.06}}], "rate_constants": {"about": "log₁₀ of rates in s⁻¹ over one saddle at one site, by harmonic transition-state theory. Each takes its method's energies, and r²SCAN+rVV10's quantum vibrations of the atoms that the zero-point terms cover, with those under 50 cm⁻¹ raised to that. The spread is that of the methods with dispersion. It isn't the whole error, since tunnelling, other paths, anharmonic motion and the other atoms' entropy are left out. None is given where a barrier is too low for the theory, or from a molecule that the method binds by under 3kT. They haven't been checked against measurements, and aren't rates of growth or etching.", "tables": [{"of": "From the gas over the saddle. It's for a free site and an ideal gas at 1 Torr, and holds while adsorbed molecules mostly desorb again. None is given where they would mostly fill the site.", "rates": [{"celsius": 100, "log10_per_second": {"r²SCAN+rVV10": -4.8, "CCSD(T) on a cluster": -7.1, "HSE06-D3(BJ)": -5.0, "rev-vdW-DF2": -5.0, "RPBE": -16.0, "ωB97M-V on a cluster": -5.6}, "spread_in_decades": 2.3}, {"celsius": 200, "log10_per_second": {"r²SCAN+rVV10": -3.7, "CCSD(T) on a cluster": -5.6, "HSE06-D3(BJ)": -3.9, "rev-vdW-DF2": -3.9, "RPBE": -12.6, "ωB97M-V on a cluster": -4.4}, "spread_in_decades": 1.9}, {"celsius": 300, "log10_per_second": {"r²SCAN+rVV10": -3.0, "CCSD(T) on a cluster": -4.6, "HSE06-D3(BJ)": -3.2, "rev-vdW-DF2": -3.1, "RPBE": -10.3, "ωB97M-V on a cluster": -3.6}, "spread_in_decades": 1.6}, {"celsius": 400, "log10_per_second": {"r²SCAN+rVV10": -2.5, "CCSD(T) on a cluster": -3.8, "HSE06-D3(BJ)": -2.6, "rev-vdW-DF2": -2.6, "RPBE": -8.7, "ωB97M-V on a cluster": -3.0}, "spread_in_decades": 1.3}]}, {"of": "From the adsorbed complex over the saddle. The molecule can desorb instead, so this doesn't rank gases by how readily they react.", "rates": [{"celsius": 100, "log10_per_second": {"r²SCAN+rVV10": -0.2, "CCSD(T) on a cluster": -3.1, "HSE06-D3(BJ)": -1.4, "rev-vdW-DF2": 0.3, "RPBE": null, "ωB97M-V on a cluster": -1.8}, "spread_in_decades": 3.4}, {"celsius": 200, "log10_per_second": {"r²SCAN+rVV10": 2.3, "CCSD(T) on a cluster": 0.0, "HSE06-D3(BJ)": 1.4, "rev-vdW-DF2": 2.7, "RPBE": null, "ωB97M-V on a cluster": 1.0}, "spread_in_decades": 2.7}, {"celsius": 300, "log10_per_second": {"r²SCAN+rVV10": 3.9, "CCSD(T) on a cluster": 2.0, "HSE06-D3(BJ)": 3.2, "rev-vdW-DF2": 4.3, "RPBE": null, "ωB97M-V on a cluster": 2.8}, "spread_in_decades": 2.3}, {"celsius": 400, "log10_per_second": {"r²SCAN+rVV10": 5.0, "CCSD(T) on a cluster": 3.4, "HSE06-D3(BJ)": 4.4, "rev-vdW-DF2": 5.3, "RPBE": null, "ωB97M-V on a cluster": 4.1}, "spread_in_decades": 1.9}]}, {"of": "Backwards from the path's end over the saddle. The molecule can desorb instead, so this doesn't rank gases by how readily they react.", "rates": [{"celsius": 100, "log10_per_second": {"r²SCAN+rVV10": 4.6, "CCSD(T) on a cluster": 0.1, "HSE06-D3(BJ)": 3.0, "rev-vdW-DF2": 5.3, "RPBE": null, "ωB97M-V on a cluster": 2.0}, "spread_in_decades": 5.2}, {"celsius": 200, "log10_per_second": {"r²SCAN+rVV10": 6.1, "CCSD(T) on a cluster": 2.6, "HSE06-D3(BJ)": 4.9, "rev-vdW-DF2": 6.7, "RPBE": null, "ωB97M-V on a cluster": 4.1}, "spread_in_decades": 4.1}, {"celsius": 300, "log10_per_second": {"r²SCAN+rVV10": 7.1, "CCSD(T) on a cluster": 4.2, "HSE06-D3(BJ)": 6.1, "rev-vdW-DF2": 7.6, "RPBE": null, "ωB97M-V on a cluster": 5.4}, "spread_in_decades": 3.4}, {"celsius": 400, "log10_per_second": {"r²SCAN+rVV10": 7.8, "CCSD(T) on a cluster": 5.3, "HSE06-D3(BJ)": 6.9, "rev-vdW-DF2": 8.2, "RPBE": null, "ωB97M-V on a cluster": 6.4}, "spread_in_decades": 2.9}]}]}, "notes": ["HSE06-D3(BJ)'s exact exchange is on VASP's coarser grid (PRECFOCK = Fast). "], "states": {"about": "All of these are r²SCAN+rVV10's, unless a key names another method. An atom's number is its place in the cell, and a bonded neighbour is any atom within about 1.3 times the sum of the covalent radii, which at a saddle can be a mere contact. Energies count from the surface before the step, with any arriving gas far away. An imaginary wavenumber is from DFT's curvature along a direction that the optimiser's model gave, so its size is roughly a lower limit. Stiff vibrations are the harmonic ones above 1300 cm⁻¹, of the atoms around the reacting bonds alone. A slab's gap and edges are those of the whole thin slab at its k-points, surface states and underside included, so they aren't the material's own. Where a molecule has no bound empty level, its LUMO is a state of its box. The dipole is the whole cell's, and is positive where its positive end is on top. Bader's charges are from VASP's smooth valence density, in basins that critic2 found, and in tests lay up to 0.23 e from those of our DFT code (about 6% of Si's, and 10% of H's). ", "in_order": [{"state": "the surface before the step", "is": "a minimum", "lengths_Å": {"O105–H109": 0.96}, "stiff_vibrations_per_cm": [3772], "bonded_neighbours_Å": {"O105": "H109 0.96, Si81 1.63", "H109": "O105 0.96"}, "bader_charges_e": {"O105": -1.47, "H109": 0.68}, "gap_eV": {"r²SCAN+rVV10": 6.71, "HSE06-D3(BJ)": 7.75}, "band_edges_from_the_vacuum_eV": {"r²SCAN+rVV10": {"highest_filled": -8.31, "lowest_empty": -1.59}, "HSE06-D3(BJ)": {"highest_filled": -9.19, "lowest_empty": -1.44}}, "dipole_e_Å": -0.1}, {"state": "the arriving gas", "is": "a molecule of AsCl₃", "lengths_Å": {"As113–Cl115": 2.18}, "bonded_neighbours_Å": {"As113": "Cl114 2.18, Cl116 2.18, Cl115 2.18", "Cl115": "As113 2.18"}, "bader_charges_e": {"As113": 1.35, "Cl115": -0.45}, "homo_lumo_gap_eV": {"r²SCAN+rVV10": 5.13, "HSE06-D3(BJ)": 5.9}}, {"state": "the adsorbed complex", "is": "a minimum off the path, the lowest that was found with the gas whole, which may lie at another site", "energy_eV": -0.57, "lengths_Å": {"As113–Cl115": 2.19, "As113–O97": 2.67, "Cl114–H102": 2.25}, "stiff_vibrations_per_cm": [3822], "bonded_neighbours_Å": {"O97": "H101 0.97, Si73 1.63", "H102": "O98 0.97", "As113": "Cl116 2.18, Cl115 2.19, Cl114 2.25", "Cl114": "As113 2.25", "Cl115": "As113 2.19"}, "bader_charges_e": {"O97": -1.51, "H102": 0.71, "As113": 1.4, "Cl114": -0.49, "Cl115": -0.46, "sum over the atoms from the gas": 0.0}, "gap_eV": {"r²SCAN+rVV10": 5.02, "HSE06-D3(BJ)": 5.84}, "dipole_e_Å": -0.3}, {"state": "the path's start", "is": "a minimum", "energy_eV": -0.42, "lengths_Å": {"H109–Cl115": 3.04, "As113–O105": 2.68, "O105–H109": 0.97, "As113–Cl115": 2.23}}, {"state": "the saddle", "is": "a saddle", "energy_eV": 0.3, "lengths_Å": {"H109–Cl115": 2.42, "As113–O105": 2.17, "O105–H109": 0.98, "As113–Cl115": 2.44}, "angles_deg": {"O105–H109–Cl115": 108, "As113–Cl115–H109": 66, "H109–O105–As113": 107, "Cl115–As113–O105": 77}, "stiff_vibrations_per_cm": [3497], "bonded_neighbours_Å": {"O105": "H109 0.98, Si81 1.69, As113 2.17", "H109": "O105 0.98", "As113": "O105 2.17, Cl114 2.20, Cl116 2.26, Cl115 2.44", "Cl115": "As113 2.44"}, "bader_charges_e": {"O105": -1.43, "H109": 0.71, "As113": 1.42, "Cl115": -0.57}, "gap_eV": {"r²SCAN+rVV10": 3.36, "HSE06-D3(BJ)": 4.13}, "dipole_e_Å": -0.05}, {"state": "the path's end", "is": "a minimum", "energy_eV": -0.16, "lengths_Å": {"H109–Cl115": 1.32, "As113–O105": 1.8, "O105–H109": 1.76, "As113–Cl115": 3.66}, "stiff_vibrations_per_cm": [2408], "bonded_neighbours_Å": {"O105": "Si81 1.66, As113 1.80", "H109": "Cl115 1.32", "As113": "O105 1.80, Cl116 2.17, Cl114 2.18", "Cl115": "H109 1.32"}, "bader_charges_e": {"O105": -1.4, "H109": 0.41, "As113": 1.52, "Cl115": -0.41}, "gap_eV": {"r²SCAN+rVV10": 5.36, "HSE06-D3(BJ)": 6.23}, "dipole_e_Å": 0.12}, {"state": "the surface after the step", "is": "a minimum", "lengths_Å": {"As113–O105": 1.76}, "bonded_neighbours_Å": {"O105": "Si81 1.64, As113 1.76", "As113": "O105 1.76, Cl116 2.18, Cl114 2.21"}, "bader_charges_e": {"O105": -1.41, "As113": 1.53}, "gap_eV": {"r²SCAN+rVV10": 5.38, "HSE06-D3(BJ)": 6.21}, "band_edges_from_the_vacuum_eV": {"r²SCAN+rVV10": {"highest_filled": -7.87, "lowest_empty": -2.49}, "HSE06-D3(BJ)": {"highest_filled": -8.39, "lowest_empty": -2.18}}, "dipole_e_Å": 0.12}, {"state": "the leaving gas", "is": "a molecule of HCl", "lengths_Å": {"H109–Cl115": 1.28}, "stiff_vibrations_per_cm": [2970], "bonded_neighbours_Å": {"H109": "Cl115 1.28", "Cl115": "H109 1.28"}, "bader_charges_e": {"H109": 0.28, "Cl115": -0.28}, "homo_lumo_gap_eV": {"r²SCAN+rVV10": 7.8, "HSE06-D3(BJ)": 8.31}}]}, "structures": {"about": "Positions in Å of the reacting groups and the atoms that hold them, with the vacuum along +z. The slab is periodic in its plane, so two bonded atoms may be printed a cell apart. The minima and saddles are r²SCAN+rVV10's.", "the path's start": "Si81 5.09 12.21 12.74; O105 4.95 11.39 14.14; H109 4.99 10.42 14.06; As113 4.53 11.78 16.76; Cl114 4.13 12.03 18.89; Cl115 3.05 10.17 16.38; Cl116 3.40 13.51 16.04", "the saddle": "Si81 5.11 12.22 12.72; O105 4.90 11.46 14.22; H109 4.79 10.49 14.17; As113 4.21 12.09 16.17; Cl114 2.15 12.70 16.65; Cl115 3.31 9.82 15.96; Cl116 4.59 14.13 15.29", "the path's end": "Si81 5.11 12.29 12.77; O105 5.00 11.69 14.31; H109 3.87 10.49 14.93; As113 5.77 12.23 15.85; Cl114 5.44 14.37 15.68; Cl115 3.20 9.64 15.68; Cl116 7.87 12.11 15.31"}, "run_times": ["search for the step's paths with the learned potential PET-MAD and D3(BJ) (116 atoms): 6,619 s on 16 vCPUs (AMD EPYC).", "first guesses at the step's saddles with the learned potential PET-MAD and D3(BJ) (116 atoms): 408 s on 16 vCPUs (AMD EPYC).", "searches for saddles and their ends with a learned potential, and not DFT, 3 runs (116 atoms): 26 to 325 s each on one shared H100.", "relaxations with a learned potential, and not DFT, 2 runs (114 to 116 atoms): 25 to 57 s each on one shared H100.", "checks of the proposed structures with the learned potential PET-MAD and D3(BJ), 2 runs (116 atoms): 61 to 546 s each on 8 vCPUs (AMD EPYC).", "search for the lowest product with the learned potential PET-MAD and D3(BJ) (116 atoms): 597 s on 16 vCPUs (AMD EPYC).", "single points of a molecule or a capped cluster in HSE06-D3(BJ), ωB97M-V, r²SCAN+rVV10, in a triple-zeta basis, in PySCF, 7 runs (2 to 10 atoms): 10 to 74 s each on 8 vCPUs (AMD EPYC, Intel Xeon).", "CCSD(T) of a molecule or a capped cluster in a triple-zeta basis, with MP2 in a quadruple-zeta one, in PySCF, 4 runs (2 to 8 atoms): 7 to 111 s each on 8 vCPUs (AMD EPYC, Intel Xeon).", "CCSD(T) of a molecule or a capped cluster in a triple-zeta basis, with MP2 in a quadruple-zeta one, in PySCF, 3 runs (10 atoms): 167 to 252 s each on 16 vCPUs (AMD EPYC)."]}